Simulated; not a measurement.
{"series": "Hf adatoms on faces of Pd", "what_changes": "the face", "about": "These values are gathered from the members' own records, and the series may have further members that aren't given here. A pair of members is compared in the methods that have both. The methods disagree on it if two put it in opposite orders, each by more than any stated margin, and it's otherwise too close to tell if one is within that margin. Signs are counted likewise. A percentage is null where the mean size is within the margin. Agreement between methods doesn't show that they're right.", "quantities": [{"quantity": "barrier for hopping, in the easiest direction, in eV", "methods_and_checks": ["Plane-wave PAW in the DFT code. Sites and paths were searched on a learned potential that was corrected to each member's first method, and were converged in every semilocal one, while any hybrid's values are single points. A barrier for hopping is the highest saddle on the lowest route that was found from the adatom's lowest site to a copy of it, less that site's energy. On flat faces, mostly of metals, r²SCAN+rVV10's barriers have a median error of 26% against 87 measurements, which misses our mark of 20%."], "members": [{"member": "Pd(100)", "note": "Its own record lists a doubt.", "PBEsol": 1.408, "r²SCAN+rVV10": 1.43, "RPBE": 1.325}, {"member": "Pd(111)", "note": "Its own record lists a doubt.", "PBEsol": 0.126, "r²SCAN+rVV10": 0.104, "RPBE": 0.085}], "agreement": {"margin": 0.02, "all methods": {"on_each_member's_sign": {"agree": 2, "disagree": 0}, "on_each_pair's_order": {"agree": 1, "disagree": 0}}, "r²SCAN+rVV10 against PBEsol": {"on_each_member's_sign": {"agree": 2, "disagree": 0}, "on_each_pair's_order": {"agree": 1, "disagree": 0}, "mean_difference": 0.0, "mean_absolute_difference_as_percent_of_the_mean_size": 2.9, "mean_absolute_difference_in_changes_between_members_as_percent_of_their_mean_size": 3.4}, "RPBE against PBEsol": {"on_each_member's_sign": {"agree": 2, "disagree": 0}, "on_each_pair's_order": {"agree": 1, "disagree": 0}, "mean_difference": -0.062, "mean_absolute_difference_as_percent_of_the_mean_size": 8.1, "mean_absolute_difference_in_changes_between_members_as_percent_of_their_mean_size": 3.3}}}, {"quantity": "adsorption energy, in eV", "methods_and_checks": ["Plane-wave PAW in the DFT code. Sites and paths were searched on a learned potential that was corrected to each member's first method, and were converged in every semilocal one, while any hybrid's values are single points. An adsorption energy is from the clean slab and the free atom, and is negative where the atom binds. Against 26 measured adsorption energies of metal atoms, nearly all on metals, r²SCAN+rVV10's median error is 26% (0.53 eV; always guessing the measured median gives 15%), and it binds too strongly in 21. That misses our mark of 10%."], "members": [{"member": "Pd(100)", "note": "Its own record lists a doubt.", "PBEsol": -9.037, "r²SCAN+rVV10": -8.58, "RPBE": -7.567}, {"member": "Pd(111)", "note": "Its own record lists a doubt.", "PBEsol": -8.259, "r²SCAN+rVV10": -7.753, "RPBE": -6.83}], "agreement": {"margin": 0.02, "all methods": {"on_each_member's_sign": {"agree": 2, "disagree": 0}, "on_each_pair's_order": {"agree": 1, "disagree": 0}}, "r²SCAN+rVV10 against PBEsol": {"on_each_member's_sign": {"agree": 2, "disagree": 0}, "on_each_pair's_order": {"agree": 1, "disagree": 0}, "mean_difference": 0.482, "mean_absolute_difference_as_percent_of_the_mean_size": 5.6, "mean_absolute_difference_in_changes_between_members_as_percent_of_their_mean_size": 6.3}, "RPBE against PBEsol": {"on_each_member's_sign": {"agree": 2, "disagree": 0}, "on_each_pair's_order": {"agree": 1, "disagree": 0}, "mean_difference": 1.45, "mean_absolute_difference_as_percent_of_the_mean_size": 16.8, "mean_absolute_difference_in_changes_between_members_as_percent_of_their_mean_size": 5.3}}}]}